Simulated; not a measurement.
{"formula": "MnGa2O4", "space_group": "Imma", "property": "effective masses", "method": {"name": "r²SCAN+U without spin–orbit coupling or phonons, as the bare bands' conductivity masses, averaged over each edge's carriers at 300 K", "program": "The DFT code and BoltzTraP2 26.3.1", "known_error": "We have no test on magnets, whose masses depend strongly on the functional and the U."}, "notes": ["A carrier's mass is the harmonic mean over directions.", "The distance to the next band is the least at one k-point, among the states within 0.1 eV of the edge.", "The moments are held in their order, which a real crystal may have lost at 300 K. Another order, even of nearly the same energy, can halve or double a heavy mass.", "Values are capped at 50 mₑ. A heavier mass is only rough, and the interpolation's noise can make it far too light.", "These masses can depend strongly on the U, and with the same U two codes differed by a quarter in one of our tests. Real carriers in such a crystal may hop as small polarons, which are left out.", "The remaining notes are on the crystal's structure and ground state.", "In our tests on oxides of divalent Mn or Ni, the gap in r²SCAN with a U was mostly too narrow, by up to 1.8 eV.", "r²SCAN+U can choose the wrong magnetic order, or give one to a crystal that really has none."], "caution": "Some of these results are doubtful; see the notes after them.", "values": {"electron_mass_mₑ": 0.28, "electron_masses_by_direction_mₑ": {"along a": 0.26, "along c": 0.28, "along b": 0.29}, "electron_density_of_states_mass_mₑ": 0.27, "effective_density_of_conduction_states_at_300_K_per_cm3": 3.5e+18, "distance_to_the_next_conduction_band_of_its_spin_eV": 2.58, "hole_mass_mₑ": 2.2, "hole_masses_by_direction_mₑ": {"along b": 1.2, "along a": 1.9, "along c": "over 50"}, "hole_density_of_states_mass_mₑ": 5.6, "effective_density_of_valence_states_at_300_K_per_cm3": 3.3e+20, "distance_to_the_next_valence_band_of_its_spin_eV": 0.0}, "structure": {"cell": {"a": 5.843, "b": 6.056, "c": 8.453}, "sites": [["Mn", "4c", 0.25, 0.25, 0.25], ["Ga", "4a", 0, 0, 0], ["Ga", "4e", 0, 0.25, 0.638], ["O", "8h", 0, 0.0026, 0.7681], ["O", "8i", 0.2357, 0.25, 0.995]], "relaxed_in": "r²SCAN+U (U = 1.7 eV on Mn)", "starting_structure": "a guess, made by putting other elements into another crystal's structure, and relaxing or resizing it with learned potentials"}, "ground_state": {"method": "r²SCAN+U", "program": "dft", "energy_above_hull_meV_per_atom": 66, "magnetic_order": "antiferromagnetic"}, "notes_on_the_results": {"notes": ["Holes: 1.23 mₑ along b, 1.89 along a and 820 along c, with a harmonic mean of 2.23. Their density-of-states mass, with all bands and valleys, is 5.62 mₑ. At the edge's own wavevector, the next band of its spin lies 0.01 eV lower. Among the states within 0.1 eV of the edge, that vertical distance falls to zero.", "The gap of these bands, 0.40 eV, is well under HSE06's, 1.38, so a light band's mass is probably too light.", "The real crystal may be a metal, without these band edges.", "The magnetic cell is twice as large as the crystal's primitive cell. That folds the bands, so the next band can be the same one, brought from another wavevector.", "The remaining notes are on the crystal's structure and ground state.", "The crystal lies 66 meV per atom above another structure of this formula, one built by analogy with a form of CoGa₂O₄, in space group Fd-3m."]}, "run_times": {"this_property": ["r²SCAN+U single point with band energies, 6 runs (28 atoms, 144 k-points, spin-polarised): from 29 s (bands at 45 k-points) to 2.3 min (bands at 320 k-points) on 16 vCPUs (Intel Xeon), summing to 7.8 min.", "BoltzTraP2, band interpolation and Boltzmann transport (28 atoms, 10 bands, 442 irreducible k-points): 12 s on 4 vCPUs (AMD EPYC).", "Together these used 2.1 vCPU-hours."]}}